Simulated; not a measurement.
{"film": "amorphous In–Ga–Zn oxide (In:Ga:Zn = 1:3:6)", "defect": "one H in an oxygen vacancy", "method": "Plane-wave PAW DFT in VASP 6.6.1, with the potentials In_d, Ga_d_GW, Zn, O and H, at 450 eV, in a periodic amorphous cell of about 72 metal atoms, made self-consistent at the one k-point (¼, ¼, ¼). Each run begins with a rough one in PBEsol, which in a charged cell gives a BRMIX warning, as it starts from neutral atoms. Every run is a single point at a structure that r²SCAN relaxed in our DFT code, in a cell that a learned potential had quenched. A defect's structure is a minimum from a search about one site. It needn't be the lowest there, nor its charge the stable one. The cell has one defect for about 100 O, and a uniform background cancels any charge. Its O are matched to the perfect film's by the least movement, which also names any vacant site, and a distance from the defect is from the nearest of that site and its H. r²SCAN and LAK are meta-GGAs, and HSE06 is a screened hybrid. A quadrupole coupling, as NMR sees it, is C_Q = eQV_zz/h, where V_zz is the largest principal value in size of the electric field gradient at the nucleus, with the atoms at rest and no spin. η is that tensor's asymmetry, from 0 to 1, and near 1 the sign of C_Q means little. Q is 2.85783 for ²H, −25.58 for ¹⁷O, 772 for ¹¹⁵In, 107 for ⁷¹Ga and 122 for ⁶⁷Zn, in mb (Pyykkö, Mol. Phys. 116, 1328, 2018), the last good to 8%. The cores are frozen, so their polarisation is left out. The atoms described are any H, any hydroxyl's O, the nearest metal to any H on metal and, where electrons are trapped, the nearby metal or pair of metals whose spheres gain most s electrons in r²SCAN. Beside an H, those must also match the metals that hold the electrons in our DFT code. If that leaves no O or no metal, the most changed one is added, which is that within 4 Å whose 1s level the defect moves most, up or down. In, Ga and Zn count as bonded to O within 2.65, 2.35 and 2.5 Å, and to H within 2.45, 2.2 and 2.25, and H to O within 1.3.", "film's_making": "The film is modelled by 8 cubic, periodic and stoichiometric cells of 154 atoms, with no surface and no hydrogen of their own. A learned potential cooled each from a melt, at 10 K/ps from 1,900 to 700 K, at no pressure. r²SCAN relaxed the cells to zero pressure, though a cube keeps a shear stress of about 1 GPa, and aged them: it put a vacancy (neutral, and +2) or a proton at each O, or a hydride beside each metal atom, relaxed, undid that and relaxed again, and kept any form that was over 0.04 eV lower with no O–O or metal–metal bond. A wider search can still find lower ones. A sputtered or ALD film isn't made so, and its structure may differ.", "known_errors": "Against PySCF's r²SCAN with all electrons in 11 small molecules, the gradients at In, Ga and Zn were on average 10 to 12% too small with the usual potentials, and 2 to 4% with semicore ones, which free the next s and p shells. With either they were about 4% too small at O, and 3% too large at H. In four cells of amorphous InGaZnO₄, semicore potentials raised In's by 10%, Ga's by 9% and Zn's by 4%. No value here is corrected for that. In five defects' cells with the usual potentials, a cutoff of 600 eV or four k-points moved an element's in r²SCAN by under 1% on average. No larger cell was tried, and no second code has repeated a film.", "lab_check": "Against seven measured couplings of Zn, Ga and O in crystalline oxides and hydroxides, r²SCAN's median miss was 20%, which misses our bar of 15%, LAK's 20% and HSE06's 18%. r²SCAN's were 20 to 26% too small at three Ga, 43% at the one Zn, and up to 17% too large at three O. With semicore potentials, which we tried afterwards, its median miss was 18%. We found none at In or H, or in a film.", "series": "Quadrupole couplings: single H atoms in oxygen vacancies in amorphous In–Ga–Zn oxide (In:Ga:Zn = 1:3:6)", "cell": {"name": "cell 7, site 102, from a later search", "atoms_with_no_defect": "In7 Ga21 Zn42 O84", "side_Å": 12.59, "film's_density_g/cm³": 5.44}, "charge": "−1", "hydrogen_is": "H on metal", "metals_about_the_vacant_site_in_the_perfect_film": "GaZn3", "atoms_within_4_Å_of_the_defect_or_described_below,_by_their_numbers_in_this_cell,_xyz_in_Å": "the vacant site: 1.56 -0.82 0.81; H 153: 0.00 0.00 0.00; Zn 49: 0.68 0.06 1.56; Zn 28: 0.92 -0.42 -1.33; Ga 24: 1.60 -2.28 1.66; Zn 51: 3.26 -0.13 1.63; O 136: 0.19 1.25 -2.25; O 72: 2.65 -3.22 0.42; O 137: 0.08 -2.19 -1.66; O 82: 3.51 1.08 0.17; O 78: 1.13 1.91 1.82; Zn 34: 0.08 2.68 -1.03; O 124: -0.06 -3.19 1.23; O 107: -0.69 0.10 2.93; Ga 9: -1.01 -2.83 -0.30; O 76: -2.52 -1.80 -0.06; O 127: 2.41 -2.58 3.33; O 90: -2.98 0.83 1.16; Ga 21: -3.30 -0.20 -0.34; O 132: 4.83 -1.43 1.45; Zn 68: 4.43 -2.58 -0.04; O 120: 2.58 -0.19 -2.47; Zn 65: -1.52 0.87 -3.03; O 81: -3.06 0.78 -1.85; Zn 40: 2.68 2.66 0.72; Ga 10: -2.49 0.14 2.77; Zn 57: 4.22 0.48 -1.46; O 88: 4.03 0.23 3.48; O 92: -1.73 3.33 -0.92; Zn 53: -2.73 2.76 0.83", "about_this_form": ["Its H is bonded as at charge +1, and metals nearby trap the two further electrons. Except in Ga-rich films with no In, such forms nearly always lie over their site's form at +1 in HSE06, even with the Fermi level at the conduction edge."], "nuclei": [{"nucleus": "²H of atom 153", "is": "an H on metal", "neighbours_(and_how_many_O_each_metal_has)": "Zn at 1.67 Å (3 O), Zn at 1.70 Å (2 O); nearest O at 2.58 and 2.75 Å", "C_Q_MHz": {"r²SCAN": 0.057, "LAK": 0.059, "HSE06": 0.059}, "η": {"r²SCAN": 0.41, "LAK": 0.4, "HSE06": 0.42}}, {"nucleus": "¹⁷O of atom 78", "is": "the most changed O within 4 Å", "neighbours_(and_how_many_O_each_metal_has)": "Zn at 1.93 Å (2 O), Zn at 1.95 Å (4 O), Zn at 1.98 Å (4 O), Zn at 2.04 Å (4 O)", "from_the_defect_Å": 2.88, "in_the_perfect_film": "Zn at 1.87 Å (3 O), Zn at 2.10 Å (4 O), Zn at 2.13 Å (4 O), Zn at 2.21 Å (4 O), Zn at 2.22 Å (5 O)", "moved_from_there_Å": 0.57, "in_the_perfect_film_in_r²SCAN": {"C_Q_MHz": 3.52, "η": 0.58}, "C_Q_MHz": {"r²SCAN": -2.62, "LAK": -2.45, "HSE06": -2.67}, "η": {"r²SCAN": 0.62, "LAK": 0.67, "HSE06": 0.61}}, {"nucleus": "⁶⁷Zn of atom 28", "is": "the nearest metal to an H on metal", "neighbours": "O at 1.98, 2.02 and 2.04 Å; H at 1.67 Å; nearest metal Zn at 2.86 Å", "from_the_defect_Å": 1.67, "in_the_perfect_film": "O at 1.99, 2.00, 2.03 and 2.05 Å; nearest metal Zn at 2.92 Å", "moved_from_there_Å": 0.43, "in_the_perfect_film_in_r²SCAN": {"C_Q_MHz": -12.9, "η": 0.76}, "C_Q_MHz": {"r²SCAN": 25.3, "LAK": 26.0, "HSE06": 25.8}, "η": {"r²SCAN": 0.35, "LAK": 0.36, "HSE06": 0.38}}, {"nucleus": "⁷¹Ga of atom 24", "is": "a metal with a share of the trapped electrons", "neighbours": "O at 1.88, 1.88 and 1.93 Å; nearest metal Zn at 2.52 Å", "from_the_defect_Å": 1.69, "in_the_perfect_film": "O at 1.82, 1.84, 1.85 and 1.92 Å; nearest metal Zn at 3.06 Å", "moved_from_there_Å": 0.36, "s_electrons_gained_in_r²SCAN": 0.08, "in_the_perfect_film_in_r²SCAN": {"C_Q_MHz": 16.6, "η": 0.65}, "C_Q_MHz": {"r²SCAN": 15.3, "LAK": 15.6, "HSE06": 15.7}, "η": {"r²SCAN": 0.45, "LAK": 0.53, "HSE06": 0.48}}], "other_atoms_within_4_Å": {"columns": "the atom (and its neighbours), its distance from the defect in Å, C_Q in MHz in the perfect film in r²SCAN, the same here in r²SCAN, LAK and HSE06, and η here in r²SCAN", "rows": ["Zn 49 (2 O and 1 H, was 3 O) 1.45 60.0 -10.3 -11.0 -11.6 0.60", "Zn 51 (3 O, was 4 O) 2.01 -22.0 -16.9 -16.7 -17.4 0.81", "O 136 (Zn4) 2.58 -1.79 2.53 -2.51 2.54 0.97", "O 72 (InGaZn) 2.66 4.65 5.07 4.71 5.25 0.66", "O 137 (Ga2Zn) 2.75 5.93 5.78 5.33 5.99 0.29", "O 82 (Zn3) 2.80 4.38 4.39 4.16 4.56 0.08", "Zn 34 (3 O, was 4 O) 2.88 24.5 47.3 48.2 48.1 0.28", "O 124 (Ga2Zn) 2.90 5.32 5.93 5.51 6.11 0.41", "O 107 (GaZn2) 3.02 -3.05 4.54 4.25 4.67 0.48", "Ga 9 (4 O) 3.02 10.7 13.2 13.1 13.5 0.79", "O 76 (Ga2Zn) 3.10 4.47 4.43 4.02 4.67 0.97", "O 127 (InGaZn) 3.18 5.14 5.49 5.08 5.74 0.31", "O 90 (Ga2Zn) 3.30 5.49 5.66 5.27 5.86 0.37", "Ga 21 (4 O) 3.32 -12.9 -12.3 -12.4 -13.0 0.53", "O 132 (InZn3) 3.39 0.88 1.48 1.39 1.58 0.77", "Zn 68 (4 O) 3.47 16.6 16.0 16.2 16.2 0.59", "O 120 (Zn4) 3.49 1.73 1.93 1.84 2.00 0.16", "Zn 65 (4 O) 3.50 33.1 30.7 31.2 31.3 0.56", "O 81 (GaZn2) 3.66 4.31 4.38 4.12 4.53 0.76", "Zn 40 (4 O) 3.66 33.2 20.9 21.3 21.4 0.95", "Ga 10 (4 O) 3.72 18.3 20.2 20.1 20.8 0.44", "Zn 57 (4 O) 3.73 27.6 25.7 26.1 26.3 0.25", "O 88 (In3Zn) 3.78 4.38 3.94 3.71 4.14 0.48", "O 92 (Zn4) 3.86 4.38 4.30 4.08 4.43 0.10", "Zn 53 (4 O) 3.97 -23.5 23.5 23.9 23.8 0.77"]}, "run_times": ["r²SCAN ground state, with core levels and field gradients, in VASP, 2 runs (154 atoms): 504 to 739 s each on 16 vCPUs (AMD EPYC).", "LAK ground state, with core levels and field gradients, in VASP (154 atoms): 545 s on 16 vCPUs (Intel Xeon).", "HSE06 ground state, with core levels and field gradients, in VASP (154 atoms): 2,997 s on 16 vCPUs (AMD EPYC)."]}